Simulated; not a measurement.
{"formula": "Nb4V2Si5", "space_group": "Ibam", "property": "vacancy", "of": {"defect": "Nb vacancy", "site": ["Nb", "8j", 0.2453, 0.4359, 0], "charge": 0}, "method": {"name": "r²SCAN supercell, relaxed in a fixed cell", "program": "dft", "known_error": "In 25 pure metals the vacancy's energy was 0.3 eV from the measured one on average and up to 1.1 eV off; no alloy or metallic compound was checked, and of magnetic compounds only two oxides, whose O vacancies were 0.3 and 0.9 eV too high."}, "notes": ["It is in a supercell of 66 atoms that repeats every 9.3 Å.", "In the compound the chemical potential of Nb is at most its element's, and wherever it is lower, the vacancy costs less by as much.", "An element's sites are numbered in the order in which the structure lists them."], "structure": {"cell": {"a": 7.859, "b": 16.395, "c": 4.986}, "sites": [["Nb", "8j", 0.1143, 0.1436, 0], ["Nb", "8j", 0.2453, 0.4359, 0], ["V", "8g", 0, 0.3088, 0.25], ["Si", "4a", 0, 0, 0.25], ["Si", "8j", 0.0831, 0.5671, 0], ["Si", "8j", 0.2055, 0.7826, 0]], "relaxed_in": "r²SCAN", "starting_structure": "a calculated one from the Materials Project"}, "values": {"formation_energy_with_its_atom_put_in_its_element_eV": 2.57, "the_same_with_no_atom_moved_eV": 3.11, "element_as": "bcc Nb (space group Im-3m)", "change_of_net_moment_muB": 0.0}, "ground_state": {"method": "r²SCAN", "program": "dft", "energy_above_hull_meV_per_atom": 0, "magnetic_order": "none"}, "notes_on_the_results": {"notes": ["Of the sites that DFT relaxed, the cheapest is Nb2.", "Relaxing moves the nearest atoms: 7 Si by 0.01 to 0.18 Å inwards.", "A learned potential (PET-OMat) gave DFT its first guesses, and found no other low minimum by pushing the atoms around this vacancy. Also relaxed: Nb1, 0.52 eV higher (its largest move is Si's 0.19 Å). That comparison is only on the relaxation's coarser k-points."]}, "run_times": {"this_property": ["The learned potential PET-OMat, relaxations of a supercell with a vacancy (65 atoms, 2 defect positions): 25 s on 16 vCPUs (AMD EPYC).", "r²SCAN relaxation in a fixed cell, 3 runs (18 k-points): from 58 s (65 atoms, 6 steps) to 97 s (66 atoms, 5 steps) on 16 vCPUs (Intel Xeon), summing to 4.2 min.", "r²SCAN single point, 8 runs: from 27 s (65 atoms, 18 k-points) to 6.6 min (65 atoms, 168 k-points) on 16 vCPUs (Intel Xeon), summing to 23 min.", "r²SCAN single point (22 atoms, 54 k-points): 22 s on 4 vCPUs (Intel Xeon).", "Together these used 7.3 vCPU-hours.", "Its runs, timed or not, include those on the perfect crystal, but not any shared ones behind its element's energy."]}}